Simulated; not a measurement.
{"material": "Pm-3m LaMg(100) on Cmc2₁ WP₂(010)", "family": "joints between two conductors", "design": {"substrate": "WP2", "film": "LaMg", "fit": 1}, "method": "One abrupt interface between two stoichiometric slabs in vacuum, at 0 K, with the film strained to the substrate. Indices are on the axes of each space group's standard setting. Each crystal was relaxed beforehand in r²SCAN+rVV10 in VASP. The learned potential PET-MAD ranked its faces and endings, and with D3 chose the arrangement, and but for magnetic metals and some other magnets set the film's thinning and inner displacements and each slab's far face, which DFT holds as they are. r²SCAN+rVV10 in our DFT code (PAW, 480 eV, dipole correction) relaxed up to 6 Å on each side of the interface, and the same atoms of each slab alone, for up to three pairs of endings. The values are those of the pair with the highest work of separation less the cost of its two cuts, which is the potential's less what the bare slabs gain in DFT.", "check_against_measurements": {"summary": "The works were compared with published values for 30 pairs. The 6 pairs of solid elements, whose values rest on estimated surface energies, were 0.27 J/m² off (root mean square), but the 24 of a metal on a carbide, nitride or boride, mostly measured as liquid drops and then raised by 28% (the median by which the solid metals' calculated surface energies exceed their liquids' measured surface tensions), were 1.3 J/m² too high on average, and their differences hardly beat predicting none (1.15 against 1.26 J/m²). The work functions of 41 faces, nearly all of elements, were 0.31 eV off, and 0.11 eV too low on average. Works between other compounds, and the distance, are unchecked. About a fifth of the library was added after this comparison: most of its magnets, ordered alloys and semimetals, every crystal of over 24 atoms, and those with Pr, Nd or a noble gas.", "properties": {"work of separation": {"bar": "missed, with an error in a change of 1.18 J/m², against a bar of 0.45 and 1.44 for predicting no change", "least_change_taken_as_resolved": "1.45 J/m²"}, "contact potential": {"bar": "missed, with an error in a change of 0.41 eV, against a bar of 0.30 and 0.82 for predicting no change", "least_change_taken_as_resolved": "0.45 eV"}}}, "warnings": ["Nothing tests how far the two crystals would react in time, or whether this interface could be grown. Other faces, endings or oxygen contents can give very different values."], "caution": "Some of these results are doubtful; see the notes after them.", "substrate": {"formula": "WP2", "space_group": "Cmc2_1", "lattice_lengths_A": [3.172, 11.144, 4.972], "face": "(010)", "cells_in_the_ending": 1, "outer_planes_before_relaxing": "P, WP at 1.3 Å", "on_the_relaxed_bare_face": "each element's outermost atom lies at a depth of 0.0 Å for P and 1.4 Å for W", "bare_work_function_eV": 5.03}, "film": {"formula": "LaMg", "space_group": "Pm-3m", "lattice_lengths_A": [3.963, 3.963, 3.963], "face": "(100)", "cells_in_the_ending": 1, "outer_planes_before_relaxing": "La, Mg at 2.0 Å", "on_the_relaxed_bare_face": "each element's outermost atom lies at a depth of 0.0 Å for La and 1.8 Å for Mg", "note": "The lattice lengths are the unstrained crystal's, and the bare levels the strained film's.", "bare_work_function_eV": 2.5}, "fit": "8 cells of LaMg(100) on 8 of WP₂(010), with [001] along [20-1], in 126.2 Å² and 192 atoms; the film is strained by +1.8% and −1.4% in the plane and −0.3% along its normal", "values": {"work_of_separation_J_per_m2": 3.11, "shortest_distance_across_A": 2.6, "contact_potential_eV": -2.53}, "standard_errors": {}, "definitions": {"work_of_separation_J_per_m2": "The energy to part the interface into two relaxed slabs, with the film still strained.", "shortest_distance_across_A": "The shortest distance between an atom of the substrate and one of the film.", "contact_potential_eV": "The film's work function less the substrate's, on the bare faces that join."}, "search": ["the learned potential PET-MAD, with D3's dispersion, relaxed 32 placings of 2 pairs of endings, and has a work of separation of 3.25 J/m² for this one", "WP₂ ends, before relaxing and in one cell of its face, in P, WP at 1.3 Å", "LaMg ends, before relaxing and in one cell of its face, in La, Mg at 2.0 Å"], "other_endings": ["in the same DFT with LaMg ending in Mg, La at 2.0 Å, which ranks 0.93 J/m² behind: contact potential −1.52 eV and work of separation 2.17 J/m², with a bare work function of 3.51 eV for LaMg and Mg–P nearest across (its joined cell's furthest atom, of P, moved 2.79 Å; less sure, for a rearranged joined cell, the start of a reaction or of mixing and a slab that may have changed form)"], "bonding": "shortest distance across 2.60 Å (Mg–P, the film's atom first); contacts within 1.17 times their covalent radii and 0.7 Å of both atoms' shortest: Mg–P 1.6 per nm² at 2.60–2.83 Å, La–P 26.2 per nm² at 2.75–3.48 Å, La–W 6.3 per nm² at 3.24–3.48 Å", "structure": {"cell_A": [[6.343, 4.972, 0.0], [-12.686, 9.944, 0.0], [0.0, 0.0, 40.32]], "symbols": "P W P P W P P W P P W P P W P P W P P W P P W P P W P P W P P W P P W P P W P P W P P W P P W P P W P P W P P W P P W P P W P P W P P W P P W P P W P P W P P W P P W P P W P P W P P W P P W P P W P P W P P W P P W P P W P P W P P W P P W P P W P P W P P W P P W P P W P P W P P W P P W P Mg La Mg La Mg La Mg La Mg La Mg La Mg La Mg La Mg La Mg La Mg La Mg La Mg La Mg La Mg La Mg La Mg La Mg La Mg La Mg La Mg La Mg La Mg La Mg La", "substrate_atoms": 144, "positions_from_the_learned_potential_A": [[4.76, 3.79, 6.52], [3.18, 2.5, 7.92], [-7.93, 10.51, 7.88], [-7.92, 13.03, 9.66], [-12.68, 9.94, 9.82], [-7.93, 11.4, 11.06], [-6.34, 13.93, 12.15], [-7.93, 12.43, 13.35], [-6.34, 10.53, 13.61], [-6.34, 13.01, 15.16], [4.76, 4.97, 15.43], [-6.34, 11.44, 16.62], [4.78, 3.95, 17.7], [3.18, 2.51, 18.94], [-7.91, 10.56, 19.14], [-7.88, 13.12, 20.79], [-12.57, 9.92, 20.95], [-7.75, 11.48, 22.19], [-4.75, 8.76, 6.52], [-6.34, 7.47, 7.92], [-4.75, 5.54, 7.88], [-4.75, 8.05, 9.66], [-3.17, 9.94, 9.82], [-4.76, 6.43, 11.06], [-3.17, 8.95, 12.15], [-4.76, 7.45, 13.35], [-3.17, 5.55, 13.61], [-3.17, 8.04, 15.16], [-4.76, 9.94, 15.43], [-3.17, 6.47, 16.62], [-4.77, 8.91, 17.7], [-6.37, 7.45, 18.94], [-4.87, 5.52, 19.18], [-4.76, 7.86, 20.79], [-3.26, 9.91, 20.95], [0.49, 8.78, 23.38], [-11.1, 8.76, 6.52], [-6.34, 12.44, 7.92], [-4.75, 10.51, 7.88], [-4.75, 13.03, 9.66], [-9.51, 9.94, 9.82], [-4.76, 11.4, 11.06], [-9.51, 8.95, 12.15], [-4.76, 12.43, 13.35], [-3.17, 10.53, 13.61], [-9.51, 8.04, 15.16], [-11.1, 9.94, 15.43], [-3.17, 11.44, 16.62], [-11.08, 8.94, 17.71], [-6.32, 12.44, 18.92], [-4.75, 10.5, 19.15], [-4.72, 12.92, 20.73], [-9.5, 9.95, 20.95], [-4.96, 9.42, 22.99], [-1.58, 8.76, 6.52], [-3.17, 7.47, 7.92], [-1.58, 5.54, 7.88], [-1.58, 8.05, 9.66], [-6.34, 4.97, 9.82], [-1.58, 6.43, 11.06], [-0.0, 8.95, 12.15], [-1.59, 7.45, 13.35], [-0.0, 5.55, 13.61], [-0.0, 8.04, 15.16], [-1.59, 9.94, 15.43], [-0.0, 6.47, 16.62], [-1.6, 8.93, 17.74], [-3.19, 7.45, 18.93], [-1.59, 5.56, 19.11], [-1.71, 8.03, 20.87], [-0.07, 9.81, 21.01], [-1.9, 6.23, 22.31], [-7.93, 8.76, 6.52], [-9.51, 7.47, 7.92], [-1.58, 10.51, 7.88], [-7.92, 8.05, 9.66], [-6.34, 9.94, 9.82], [-7.93, 6.43, 11.06], [-6.34, 8.95, 12.15], [-7.93, 7.45, 13.35], [-6.34, 5.55, 13.61], [-6.34, 8.04, 15.16], [-7.93, 9.94, 15.43], [-6.34, 6.47, 16.62], [-7.93, 8.94, 17.71], [-9.49, 7.46, 18.92], [-1.61, 10.5, 19.21], [-7.93, 8.12, 20.82], [-6.3, 9.92, 20.9], [-7.98, 6.42, 22.27], [1.59, 3.79, 6.52], [0.0, 2.5, 7.92], [-11.1, 10.51, 7.88], [1.59, 3.08, 9.66], [3.18, 4.97, 9.82], [1.59, 1.46, 11.06], [3.17, 3.98, 12.15], [1.59, 2.48, 13.35], [-9.51, 10.53, 13.61], [3.17, 3.07, 15.16], [1.59, 4.97, 15.43], [-9.51, 11.44, 16.62], [1.58, 3.95, 17.7], [0.01, 2.5, 18.94], [-11.06, 10.53, 19.18], [1.53, 3.08, 20.8], [3.19, 4.97, 20.77], [-10.87, 10.11, 22.95], [-4.75, 3.79, 6.52], [0.0, 7.47, 7.92], [1.59, 5.54, 7.88], [1.59, 8.05, 9.66], [-3.17, 4.97, 9.82], [1.59, 6.43, 11.06], [-3.17, 3.98, 12.15], [1.59, 7.45, 13.35], [3.17, 5.55, 13.61], [-3.17, 3.07, 15.16], [-4.76, 4.97, 15.43], [3.17, 6.47, 16.62], [-4.79, 3.93, 17.72], [-0.04, 7.44, 18.96], [1.53, 5.56, 19.11], [1.62, 8.01, 20.8], [-3.2, 4.92, 20.78], [1.69, 6.21, 22.19], [-1.58, 3.79, 6.52], [-3.17, 2.5, 7.92], [4.76, 5.54, 7.88], [-1.58, 3.08, 9.66], [0.0, 4.97, 9.82], [-1.58, 1.46, 11.06], [-0.0, 3.98, 12.15], [-1.59, 2.48, 13.35], [-0.0, 0.58, 13.61], [-0.0, 3.07, 15.16], [-1.59, 4.97, 15.43], [-0.0, 1.49, 16.62], [-1.58, 3.95, 17.7], [3.18, 7.45, 18.91], [4.84, 5.56, 19.11], [-1.58, 3.11, 20.8], [-0.03, 5.0, 20.93], [-1.56, 1.29, 22.11], [-8.18, 6.82, 33.8], [-2.24, 8.99, 31.84], [-8.18, 6.82, 29.86], [-2.28, 8.98, 27.92], [-8.15, 6.71, 26.0], [-2.21, 8.98, 23.86], [-5.01, 9.3, 33.8], [-5.41, 6.51, 31.84], [-5.01, 9.31, 29.86], [-5.44, 6.64, 27.97], [-5.08, 9.37, 25.75], [-5.01, 6.49, 23.37], [-10.56, 9.92, 33.8], [-4.62, 12.1, 31.84], [-10.56, 9.93, 29.86], [-4.66, 12.14, 27.76], [-10.31, 10.06, 25.83], [-4.85, 12.18, 23.39], [-7.39, 12.41, 33.8], [-7.79, 9.62, 31.84], [-7.39, 12.42, 29.86], [-7.77, 9.55, 27.96], [-7.53, 12.06, 25.86], [-7.87, 9.16, 23.71], [-0.25, 3.09, 33.8], [5.69, 5.27, 31.84], [-0.26, 3.09, 29.86], [5.78, 5.13, 27.88], [-0.2, 3.09, 26.03], [5.78, 5.17, 24.48], [2.92, 5.57, 33.8], [2.52, 2.78, 31.84], [2.92, 5.58, 29.86], [2.53, 2.8, 27.85], [2.88, 5.56, 26.08], [2.53, 2.91, 23.39], [-2.63, 6.2, 33.8], [-3.03, 3.4, 31.84], [-2.63, 6.2, 29.86], [-2.97, 3.33, 27.89], [-2.86, 6.09, 26.1], [-2.95, 3.32, 23.57], [0.54, 8.68, 33.8], [0.14, 5.89, 31.84], [0.54, 8.69, 29.86], [0.09, 5.97, 27.99], [0.67, 9.0, 25.96], [0.04, 6.03, 24.46]], "relaxed_positions_A": [[4.76, 3.79, 6.52], [3.18, 2.5, 7.92], [-7.93, 10.51, 7.88], [-7.92, 13.03, 9.66], [-12.68, 9.94, 9.82], [-7.93, 11.4, 11.06], [-6.34, 13.93, 12.15], [-7.93, 12.43, 13.35], [-6.34, 10.53, 13.61], [-6.34, 13.01, 15.16], [4.76, 4.97, 15.43], [-6.34, 11.44, 16.62], [4.78, 3.95, 17.7], [3.19, 2.49, 18.96], [-7.9, 10.53, 19.17], [-7.86, 13.08, 20.8], [-12.59, 9.9, 20.98], [-7.73, 11.5, 22.26], [-4.75, 8.76, 6.52], [-6.34, 7.47, 7.92], [-4.75, 5.54, 7.88], [-4.75, 8.05, 9.66], [-3.17, 9.94, 9.82], [-4.76, 6.43, 11.06], [-3.17, 8.95, 12.15], [-4.76, 7.45, 13.35], [-3.17, 5.55, 13.61], [-3.17, 8.04, 15.16], [-4.76, 9.94, 15.43], [-3.17, 6.47, 16.62], [-4.78, 8.92, 17.71], [-6.37, 7.44, 18.94], [-4.87, 5.53, 19.16], [-4.76, 7.81, 20.81], [-3.29, 9.89, 20.99], [0.45, 8.79, 23.42], [-11.1, 8.76, 6.52], [-6.34, 12.44, 7.92], [-4.75, 10.51, 7.88], [-4.75, 13.03, 9.66], [-9.51, 9.94, 9.82], [-4.76, 11.4, 11.06], [-9.51, 8.95, 12.15], [-4.76, 12.43, 13.35], [-3.17, 10.53, 13.61], [-9.51, 8.04, 15.16], [-11.1, 9.94, 15.43], [-3.17, 11.44, 16.62], [-11.09, 8.94, 17.72], [-6.33, 12.41, 18.92], [-4.75, 10.49, 19.18], [-4.72, 12.85, 20.77], [-9.54, 9.92, 20.97], [-4.96, 9.39, 23.03], [-1.58, 8.76, 6.52], [-3.17, 7.47, 7.92], [-1.58, 5.54, 7.88], [-1.58, 8.05, 9.66], [-6.34, 4.97, 9.82], [-1.58, 6.43, 11.06], [0.0, 8.95, 12.15], [-1.59, 7.45, 13.35], [0.0, 5.55, 13.61], [0.0, 8.04, 15.16], [-1.59, 9.94, 15.43], [0.0, 6.47, 16.62], [-1.6, 8.93, 17.73], [-3.19, 7.44, 18.93], [-1.57, 5.56, 19.14], [-1.68, 8.05, 20.85], [-0.04, 9.84, 20.99], [-1.9, 6.29, 22.28], [-7.93, 8.76, 6.52], [-9.51, 7.47, 7.92], [-1.58, 10.51, 7.88], [-7.92, 8.05, 9.66], [-6.34, 9.94, 9.82], [-7.93, 6.43, 11.06], [-6.34, 8.95, 12.15], [-7.93, 7.45, 13.35], [-6.34, 5.55, 13.61], [-6.34, 8.04, 15.16], [-7.93, 9.94, 15.43], [-6.34, 6.47, 16.62], [-7.94, 8.94, 17.72], [-9.5, 7.44, 18.92], [-1.63, 10.49, 19.22], [-7.93, 8.11, 20.8], [-6.29, 9.92, 20.94], [-7.95, 6.47, 22.29], [1.59, 3.79, 6.52], [0.0, 2.5, 7.92], [-11.1, 10.51, 7.88], [1.59, 3.08, 9.66], [3.18, 4.97, 9.82], [1.59, 1.46, 11.06], [3.17, 3.98, 12.15], [1.59, 2.48, 13.35], [-9.51, 10.53, 13.61], [3.17, 3.07, 15.16], [1.59, 4.97, 15.43], [-9.51, 11.44, 16.62], [1.59, 3.94, 17.71], [0.01, 2.49, 18.95], [-11.06, 10.51, 19.21], [1.55, 3.0, 20.86], [3.19, 4.92, 20.78], [-10.93, 10.1, 22.96], [-4.75, 3.79, 6.52], [0.0, 7.47, 7.92], [1.59, 5.54, 7.88], [1.59, 8.05, 9.66], [-3.17, 4.97, 9.82], [1.59, 6.43, 11.06], [-3.17, 3.98, 12.15], [1.59, 7.45, 13.35], [3.17, 5.55, 13.61], [-3.17, 3.07, 15.16], [-4.76, 4.97, 15.43], [3.17, 6.47, 16.62], [-4.78, 3.94, 17.72], [-0.02, 7.44, 18.98], [1.54, 5.56, 19.12], [1.62, 8.01, 20.83], [-3.22, 4.94, 20.79], [1.74, 6.19, 22.22], [-1.58, 3.79, 6.52], [-3.17, 2.5, 7.92], [4.76, 5.54, 7.88], [-1.58, 3.08, 9.66], [0.0, 4.97, 9.82], [-1.58, 1.46, 11.06], [0.0, 3.98, 12.15], [-1.59, 2.48, 13.35], [0.0, 0.58, 13.61], [0.0, 3.07, 15.16], [-1.59, 4.97, 15.43], [0.0, 1.49, 16.62], [-1.57, 3.95, 17.71], [3.17, 7.44, 18.92], [4.82, 5.57, 19.12], [-1.59, 3.14, 20.77], [0.01, 4.99, 20.96], [-1.59, 1.38, 22.04], [-8.23, 6.81, 33.95], [-2.29, 8.99, 31.99], [-8.23, 6.82, 30.01], [-2.3, 8.98, 28.04], [-8.19, 6.73, 26.12], [-2.23, 9.05, 23.98], [-5.06, 9.3, 33.95], [-5.46, 6.51, 31.99], [-5.06, 9.3, 30.01], [-5.49, 6.63, 28.08], [-5.11, 9.35, 25.86], [-4.9, 6.46, 23.39], [-10.61, 9.92, 33.95], [-4.66, 12.1, 31.99], [-10.61, 9.93, 30.01], [-4.68, 12.11, 27.86], [-10.43, 10.04, 25.92], [-4.87, 12.16, 23.49], [-7.44, 12.41, 33.95], [-7.84, 9.61, 31.99], [-7.44, 12.41, 30.01], [-7.82, 9.57, 28.08], [-7.58, 12.05, 25.96], [-7.88, 9.1, 23.78], [-0.3, 3.08, 33.95], [5.64, 5.26, 31.99], [-0.3, 3.09, 30.01], [5.71, 5.17, 28.04], [-0.26, 3.04, 26.13], [5.66, 5.09, 24.32], [2.87, 5.57, 33.95], [2.47, 2.78, 31.99], [2.87, 5.58, 30.01], [2.47, 2.77, 27.98], [2.86, 5.54, 26.19], [2.46, 2.89, 23.51], [-2.68, 6.19, 33.95], [-3.08, 3.4, 31.99], [-2.68, 6.2, 30.01], [-3.07, 3.35, 27.99], [-2.86, 6.12, 26.21], [-2.99, 3.3, 23.68], [0.49, 8.68, 33.95], [0.09, 5.88, 31.99], [0.49, 8.68, 30.01], [0.07, 5.96, 28.05], [0.59, 9.03, 26.0], [0.02, 6.02, 24.41]], "largest_force_eV_per_A": 0.052}, "notes_on_the_results": {"warnings": ["The joined cell has rearranged, moving an atom of P in WP₂ by 3.1 Å, and another search could end elsewhere.", "The crystals have begun to react or mix, and the values include that. These atoms have lost at least half of their shortest bonds to their own crystal, and are bonded to the other: 1 P of WP₂ (from P to Mg) and 2 P of WP₂ (from P to La)."]}, "run_times": ["structure search with the learned potential PET-MAD and D3 (192 atoms): 302 s on 16 vCPUs (Intel Xeon).", "r²SCAN+rVV10 relaxation of a slab in our DFT code, 3 runs (144 to 192 atoms): 102 to 953 s each on 16 vCPUs (AMD EPYC, Intel Xeon).", "r²SCAN+rVV10 single point of a slab in our DFT code, 3 runs (144 to 192 atoms): 132 to 424 s each on 16 vCPUs (AMD EPYC).", "r²SCAN+rVV10 relaxation of a slab in our DFT code, 2 runs (48 atoms): 100 to 305 s each on 16 vCPUs (AMD EPYC).", "r²SCAN+rVV10 single point of a slab in our DFT code, 2 runs (48 atoms): 159 to 182 s each on 16 vCPUs (AMD EPYC)."]}